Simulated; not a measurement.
{"formula": "CmAs", "space_group": "Fm-3m", "property": "Bader charges", "method": {"name": "r²SCAN+rVV10, with Bader's analysis of the density", "program": "our DFT code", "known_error": "In our tests on over 100 crystals, our DFT code's and VASP's mean charges of an element differed by 0.01 e in the median, and by about 0.3 e at most, in perchlorates, where our DFT code's match a calculation with all the electrons."}, "notes": ["A Bader charge is not an oxidation state: in a salt it's usually smaller, and in an alloy it also counts how the atoms share the space.", "Our own script averages the atoms' charges, and gives any maximum of the density on a bond between two like atoms of a non-metal or metalloid to those atoms.", "Electrons between the atoms, as in an electride, count as an atom's unless the density has a maximum there.", "The values leave out spin–orbit coupling.", "The remaining notes are on the crystal's structure and ground state.", "Nearly all the compounds of Cm from which the hull is built are copies of like elements' compounds, so a missing competing phase is likelier than usual."], "caution": "The crystal's structure or ground state is in some doubt; see the notes after the results.", "values": {"mean_charges_e": {"Cm": 1.57, "As": -1.57}, "mean_basin_volumes_Å3": {"Cm": 20.9, "As": 30.7}}, "structure": {"cell": {"a": 5.908}, "sites": [["Cm", "4a", 0, 0, 0], ["As", "4b", 0.5, 0.5, 0.5]], "relaxed_in": "r²SCAN+rVV10", "starting_structure": "a measured one from the Crystallography Open Database"}, "ground_state": {"method": "r²SCAN+rVV10", "program": "our DFT code", "energy_above_hull_meV_per_atom": 0, "magnetic_order": "ferromagnetic"}, "notes_on_the_results": {"notes": ["The remaining notes are on the crystal's structure and ground state.", "r²SCAN+rVV10 can choose the wrong magnetic order in a metal."]}, "run_times": {"this_property": ["Our DFT code, r²SCAN+rVV10 single point with Bader charges (2 atoms, 16×16×16 k-mesh, spin-polarised): 21 s on 4 vCPUs (AMD EPYC)."]}}